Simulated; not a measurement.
{"formula": "BaSr2MnS4", "space_group": "Cmcm", "property": "magnetic ordering temperature, exchange couplings and magnons", "method": {"name": "r²SCAN linear response, with a classical Monte Carlo", "program": "The DFT code and UppASD 6.0.2", "known_error": "On insulators it came within a fifth of the measured ordering temperature for 10 of 16 in our first test, but within a quarter for only 3 of 11 in a second, where it gave 0.5 to 5 times the measured one."}, "notes": ["The spins are turned slightly, with all the electrons free to relax, and the energy is mapped on E = −Σ J e·e over pairs of unit vectors, so a positive J favours parallel spins.", "The response is on a k-mesh of 24 points, with 332 empty bands and a smearing of 0.05 eV.", "The Curie–Weiss temperature is much rougher than an ordering temperature, and can have the wrong sign where couplings compete.", "A coupling's neighbours are the number of such pairs that an atom of its first site has, on average.", "With the same couplings, quantum spins S would have mean-field and Curie–Weiss temperatures (S + 1)/S times as large as these classical ones.", "For Cr, Mn, Fe and Ni, r²SCAN's couplings are about 1.1 to 1.7 times too strong (judging by Alaei et al., arXiv:2504.15764). Classical spins order too low, which partly hides that in the temperature.", "The remaining notes are on the crystal's structure and ground state.", "Without a U, the gap in r²SCAN+rVV10 of a compound with moments on an open d shell can be several times too narrow.", "r²SCAN+rVV10 can choose the wrong magnetic order, or give one to a crystal that really has none."], "caution": "Some of these results are doubtful; see the notes after them.", "values": {"neel_temperature_K": null, "mean_field_temperature_K": 176, "curie_weiss_temperature_K": -197, "model_keeps_the_order": true, "magnon_bandwidth_meV": 19, "mean_spins_with_what_they_induce_μB": {"Mn": 4.93}, "chief_couplings": [{"pair": "Mn–Mn", "distance_Å": 4.19, "neighbours": 2, "spins": "opposed", "J_meV": -22.8}, {"pair": "Mn–Mn", "distance_Å": 7.34, "neighbours": 4, "spins": "half opposed", "J_meV": -0.5}, {"pair": "Mn–Mn", "distance_Å": 7.97, "neighbours": 4, "spins": "half opposed", "J_meV": -0.8}]}, "structure": {"cell": {"a": 4.191, "b": 14.064, "c": 14.505}, "sites": [["Ba", "4c", 0, 0.1114, 0.25], ["Sr", "8f", 0, 0.3685, 0.0507], ["Mn", "4c", 0, 0.8414, 0.25], ["S", "4a", 0, 0, 0], ["S", "4c", 0, 0.4329, 0.25], ["S", "8f", 0, 0.2675, 0.6258]], "relaxed_in": "r²SCAN+rVV10", "starting_structure": "a calculated one from the Alexandria database"}, "ground_state": {"method": "r²SCAN+rVV10", "program": "dft", "energy_above_hull_meV_per_atom": 41, "magnetic_order": "antiferromagnetic"}, "notes_on_the_results": {"notes": ["In this calculation it is an insulator.", "All of one atom's couplings add up to: Mn +45.6 meV. In such a sum each counts as positive where it favours this order. The model fades them out between 7 and 14 Å, and each sum is of the faded ones, though the chief couplings are given whole. In the model, parallel spins lie 48 meV per spin above this order, with the structure held.", "This order isn't quite stable in the model, but cooling it in UppASD finds nothing that is lower by a thousandth of its energy.", "In a classical Monte Carlo (UppASD) it orders at 3.6 K, against 176 K in mean field. Its couplings of over a twentieth of the strongest join the spins only into chains. The Monte Carlo's figure then rests on what little holds the order together, and on the shape of the sample that was simulated, so it isn't given as a value. Whether and where the real crystal orders would also depend on quantum fluctuations and on the anisotropy, which is left out.", "The magnons are from linear spin-wave theory without anisotropy, and the long waves depend too much on distant couplings to be settled."]}, "run_times": {"this_property": ["r²SCAN single point (32 atoms, 18 k-points, spin-polarised, light settings): 13 s on 16 vCPUs (AMD EPYC).", "r²SCAN single point with exchange couplings (32 atoms, 24 k-points, spin-polarised): 6.0 min on 16 vCPUs (AMD EPYC).", "UppASD, classical Heisenberg Monte Carlo temperature scan with the model's ground state and spin waves (4 spins and 100 couplings per cell, supercells of some thousands of spins): 38 s on 16 vCPUs (AMD EPYC).", "Together these used 1.8 vCPU-hours."]}}